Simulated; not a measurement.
{"formula": "YPd4Zn8", "space_group": "I4/mmm", "property": "relaxed structure and formation energy", "method": {"name": "r²SCAN", "program": "dft", "known_error": "On alloys and other crystals with few anions or none in our tests, it missed measured formation enthalpies by 0.05 eV per atom and volumes by 1.5% on average. Its competing phases and elements may have used any of our builds. Put on one zero, their energies agreed within 0.13 meV per atom in nine of ten, but about one magnetic run in fifty ended in another state."}, "notes": ["A learned potential took the relaxation's first steps, and DFT finished it. No distortion of lower symmetry was looked for, except any that an order of spins or orbitals brings, so the crystal may be unstable against one.", "The hull is built from a list of measured and predicted phases of these elements, in the same method. Most of those were relaxed by a learned potential and then loosely by DFT, which in a few left the potential's cell as it was.", "In our tests the cohesive energies of 22 transition metals missed by 0.4 eV per atom on average, and a compound carries its elements' errors in proportion.", "The states at the Fermi level are averaged over about 0.1 eV.", "A label such as Zn1 counts that element's sites, in the structure's order.", "The formation energy is relative to hcp Y (ferromagnetic in r²SCAN, unlike the real metal; the moments lower that metal by about 40 meV per Y atom), fcc Pd (ferromagnetic in r²SCAN, unlike the real metal; the moments lower that metal by about 10 meV per Pd atom) and hcp Zn.", "Our list of phases has no other structure of this formula, so none was compared."], "structure": {"cell": {"a": 8.675, "c": 5.417}, "sites": [["Y", "2a", 0, 0, 0], ["Pd", "8f", 0.25, 0.25, 0.25], ["Zn", "8i", 0.3484, 0, 0], ["Zn", "8j", 0.2822, 0.5, 0]], "relaxed_in": "r²SCAN", "before_relaxation": {"source": "a calculated one from the Alexandria database", "space_group": "I4/mmm", "cell": {"a": 8.772, "c": 5.486}, "sites": [["Y", "2a", 0, 0, 0], ["Pd", "8f", 0.25, 0.25, 0.25], ["Zn", "8i", 0.3474, 0, 0], ["Zn", "8j", 0.2829, 0.5, 0]]}}, "values": {"formation_energy_eV_per_atom": -0.469, "energy_above_hull_meV_per_atom": 59, "cohesive_energy_eV_per_atom": 2.95, "band_gap_eV": 0.0, "states_at_fermi_level_per_eV_per_atom": 0.44, "unenhanced_sommerfeld_coefficient_mJ_per_K2_per_mol_of_atoms": 1.03, "density_g_per_cm3": 8.45, "volume_Å3_per_atom": 15.68, "magnetic_order": "none", "dimensions_of_bonding": 3, "is_polar": false, "nearest_neighbours_Å": {"Pd–Zn": 2.57, "Zn–Zn": 2.63, "Y–Zn": 3.02}, "neighbours": {"Y": "12 Zn (4 at 3.02 and 8 at 3.30 Å) and 8 Pd at 3.35 Å", "Pd": "8 Zn (4 at 2.57 and 4 at 2.70 Å), 2 Pd at 2.71 Å and 2 Y at 3.35 Å [icosahedron]", "Zn1": "9 Zn at 2.63 to 3.29 Å, 4 Pd at 2.70 Å and 1 Y at 3.02 Å", "Zn2": "4 Pd at 2.57 Å, 6 Zn (2 at 2.67, 2 at 2.78 and 2 at 2.94 Å) and 2 Y at 3.30 Å"}, "lowest_mixture_of_other_formulas": [{"formula": "PdZn3", "space_group": "I4/mmm", "share_of_atoms": 0.462, "formation_energy_eV_per_atom": -0.376, "structure_is_from": "the Materials Project"}, {"formula": "YPd2Zn3", "space_group": "P6/mmm", "share_of_atoms": 0.462, "formation_energy_eV_per_atom": -0.668, "structure_is_by_analogy": true}, {"formula": "PdZn", "space_group": "P4/mmm", "share_of_atoms": 0.077, "formation_energy_eV_per_atom": -0.596, "structure_is_from": "the Materials Project"}], "energy_above_that_mixture_meV_per_atom": 59}, "notes_on_the_results": {"notes": ["No lower state came from starting with parallel spins."]}, "run_times": {"relaxation_and_ground_state": ["The learned potential PET-MAD, first guess at the structure, which DFT may not use (13 atoms): 15 s on 4 vCPUs (AMD EPYC).", "r²SCAN single point, 5 runs (13 atoms): from 16 s (45 k-points, spin-polarised) to 31 s (160 k-points, spin-polarised, light settings) on 4 vCPUs (Intel Xeon), summing to 1.8 min.", "r²SCAN relaxation (13 atoms, 180 k-points, 5 steps): 6 s on 16 vCPUs (AMD EPYC).", "r²SCAN single point with band energies (13 atoms, 256 k-points, bands at 139 k-points): 13 s on 16 vCPUs (AMD EPYC).", "Together these used 13 vCPU-minutes."]}}